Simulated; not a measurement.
{"formula": "AuSnP2", "space_group": "C2/m", "property": "Mössbauer parameters", "of": {"nucleus": "197Au"}, "method": {"name": "r²SCAN", "program": "dft", "known_error": "Those of linear gold(I) were 11 to 38% too small, and those of square-planar gold(III) up to 1.9 mm/s off, most of all where the measured one is near zero."}, "notes": ["Spin–orbit coupling is left out, which can move the gradients at and beside Au and Sn. In our tests it moved some heavy elements' by next to nothing, and Bi's in Bi₂Se₃ by over half.", "The line was fitted to shifts from −1.47 to +2.45 mm/s, so one outside that range may be further off."], "structure": {"cell": {"a": 11.069, "b": 3.315, "c": 4.892, "beta": 111.22}, "sites": [["Au", "2a", 0, 0, 0], ["Sn", "2d", 0, 0.5, 0.5], ["P", "4i", 0.2336, 0, 0.1336]], "relaxed_in": "r²SCAN", "starting_structure": "a calculated one from the Alexandria database"}, "values": {"sites": {"Au": {"isomer_shift_mm_per_s": null, "quadrupole_splitting_mm_per_s": -3.28, "Vzz_1e21_V_per_m2": -30.0, "asymmetry": 0.43, "Vzz_axis": "towards a neighbouring P"}}}, "ground_state": {"method": "r²SCAN", "program": "dft", "energy_above_hull_meV_per_atom": 30, "magnetic_order": "none"}, "notes_on_the_results": {"notes": ["The parameters are for atoms at rest. Velocities are for the γ ray of 77.3 keV. The splitting has the sign of eQVzz, for the ground level's tabulated quadrupole moment Q of +547 mb (Stone, IAEA, INDC(NDS)-0833, 2021).", "At Au the isomer shift comes out as +3.26 mm/s.", "By Löwdin's projections in the DFT code, Au's d orbitals hold 9.55 electrons, and dxy + dx²−y² − (dxz + dyz)/2 − dz² is +0.14, with z along the axis of Vzz. These counts move charge from anions to cations, so they compare only between sites with like neighbours, and to about 0.03 electron. A positive imbalance makes Vzz more positive, but uneven p orbitals, which aren't counted, often outweigh it.", "The isomer shift is against a source in Pt, from the density at the nucleus by a straight line that is fitted to the measured shifts of 12 sites. It misses those by nearly a fifth of their range, so the shift isn't given as a value."]}, "run_times": {"this_property": ["r²SCAN single point with electric field gradients (4 atoms, 13,915 k-points): 56 s on 16 vCPUs (Intel Xeon).", "r²SCAN single point with electric field gradients on a coarser k-mesh as a check (4 atoms, 5,184 k-points): 1.8 min on 4 vCPUs (Intel Xeon).", "r²SCAN single point (4 atoms, 2,880 k-points): 13 s on 16 vCPUs (AMD EPYC).", "Together these used 26 vCPU-minutes."]}}